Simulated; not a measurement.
{"formula": "YRhSn3", "space_group": "I4mm", "property": "optical response and colour of a metal", "method": {"name": "r²SCAN", "program": "dft", "known_error": "In our tests on 21 metals, its reflectance near 633 nm missed the measured one by 4 percentage points in the median, but by 19 to 28 in copper, TiN and AuAl₂, and in an earlier test by 38 in VN."}, "notes": ["The spectrum is that of independent particles, without local fields or spin–orbit coupling. The free electrons' damping isn't calculated, but taken as 0.1 eV. The transitions between bands are smeared by 0.1 eV, and their lifetimes, which would smooth peaks and dips, are left out.", "A reflectance is a flat surface's at normal incidence, and the colour is that of its mirror reflection in daylight. They and ε are means over polarisations. The film is free-standing and has that mean ε, and the sunlight is AM1.5G. The sphere is far smaller than the wavelength, and a value for a range is a mean over photon energy.", "The lowest plasmon is taken as the first energy at which ε₁ rises through zero with an ε₂ under 2, or under 5 if that zero is sharp. The strongest peak of energy loss can lie far higher. Over 8 eV ε₁ often grazes zero, so the plasmon can be many eV wide, and another zero could have counted. Its energy hasn't been tested against measurement."], "structure": {"cell": {"a": 4.714, "c": 10.949}, "sites": [["Y", "2a", 0, 0, 0], ["Rh", "2a", 0, 0, 0.3242], ["Sn", "2a", 0, 0, 0.5529], ["Sn", "4b", 0, 0.5, 0.23]], "relaxed_in": "r²SCAN", "starting_structure": "a guess, made by putting other elements into a structure that a learned potential had relaxed, and scaling its cell"}, "values": {"unscreened_plasma_energy_of_free_electrons_eV": 3.45, "polarisation_of_plasmon_and_onset": "none, as they are those of the mean ε", "lowest_plasmon_eV": 13.73, "interband_onset_eV": null, "reflectance_percent": {"450 nm": 57, "550 nm": 60, "633 nm": 58, "650 nm": 58}, "permittivity_at_633_nm": {"ε1": 0.47, "ε2": 25}, "interband_ε2": {"0.5 eV": 32, "0.75 eV": 49, "1 eV": 33, "1.25 eV": 38, "1.5 eV": 37, "2 eV": 25, "3 eV": 16, "5 eV": 8.4}, "colour_CIELAB": {"L*": 81, "a*": 0, "b*": 2, "C*": 2}, "sunlight_absorbed_by_an_opaque_piece_percent": 40, "daylight_through_a_10_nm_film_percent": 18, "width_of_hyperbolic_range_eV": 0.0, "absorption_of_a_small_sphere_in_water_um2_per_um3": {"400 to 700 nm": 13, "700 to 1350 nm": 3.8}, "mean_interband_ε2_from_800_to_2500_nm": 39}, "ground_state": {"method": "r²SCAN", "program": "dft", "energy_above_hull_meV_per_atom": 171, "magnetic_order": "none"}, "notes_on_the_results": {"notes": ["The free electrons' plasma energy is 3.45 eV (3.5 across c and 3.4 along c). The mean ε₁ first rises through zero at 0.48 eV, but with an ε₂ of 42 that is too damped to count as a plasmon. The lowest zero that is sharp, or has little loss, is the plasmon at 13.73 eV.", "Up to 8 eV, the mean ε₂ of the transitions between bands has local peaks of 49 at 0.8 eV and 44 at 1.4 eV. It is already over 1 at 0.3 eV, the lowest energy that is looked at, so no onset is given. A clear window, in which it stays under 1 just above the plasmon, is looked for only where the plasmon lies under 5 eV.", "At 633 nm, by axis, ε is −4.2 + 25i across c and 9.9 + 25i along c. Depending on the polarisation, it reflects 61% across c and 53% along c, a contrast of 7 points by the unrounded values.", "The absorption of a small sphere of it in water has no strong, clear peak between 0.5 and 5 eV, but rises to 63 μm² per μm³ by 5 eV. The sphere's plasmon needs ε₁ near −3.5 and a small ε₂.", "From 1.41 eV to 2.30 eV, ε₁ is negative for one polarisation and positive for another. But to count as hyperbolic it has to be larger in size than ε₂ in both, and no such range is 0.05 eV wide. Within that stretch it comes nearest at 1.64 eV, where ε is −8.0 + 33i across c and 8.8 + 26i along c."]}, "run_times": {"this_property": ["r²SCAN single point with independent-particle optics (5 atoms, 512 k-points, 81 bands, k·p interpolation between the k-points): 31 s on 4 vCPUs (AMD EPYC)."]}}